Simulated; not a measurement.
{"material": "amorphous Sb₂₇As₁₈Se₅₅", "family": "infrared chalcogenide glasses", "design": {"base": "Se", "second": "Sb", "second_percent": 27, "third": "As", "third_percent": 18, "fourth": null, "fourth_percent": 0}, "nominal_atomic_percent": {"As": 18.0, "Sb": 27.0, "Se": 55.0}, "method": "One cell of this glass, which learned potentials quenched from the melt and DFT then relaxed. One cell's values scatter about the glass's. The melts were cooled under a load, which was chosen to bring six trial glasses near their measured densities. So fast a quench leaves more disorder than a real glass has, and the composition may really crystallise or unmix. VASP then calculated the cells in r²SCAN+rVV10 at one k-point, without spin. A cell counts as relaxed if no force is over 0.15 eV/Å. A learned potential proposes how the ions follow a strain or a field, and directions in which it slides are pinned. That can leave one cell's modulus a fifth too high. The moduli are Voigt's averages, an upper bound. Neighbours are counted within 0.4 Å of the sum of their covalent radii but not across four-membered rings, and their means are over the atoms. The mean bond length averages each kind of bond's median. The formation energy is from the elements' crystals and molecules, whose runs had their own cutoff and k-meshes, with no correction. The electrons' responses are plain r²SCAN's. The spectrum is of independent electrons on a finer mesh, with the empty bands raised by HSE06's shift. Tauc's line is fitted where α is 100,000 to 400,000 per cm. The index is at 1550 nm, from that spectrum alone. The index leaves out the defects' absorption, below the Tauc gap or under 0.25 eV in r²SCAN. A nearly gapless cell's index can be a fifth from the others'.", "check_against_measurements": {"summary": "Against measurements on chalcogenide films and glasses, this method's mean error, and its root-mean-square error in a change, were: density 3% low and 4% (32 cases, and 1 with no value); Young's modulus 14% low and 20% (32 cases); index 7% high and 11% (18 cases); dielectric constant κ 4% high and 24% (8 cases, and 2 with no value); Tauc gap 22% low and 29% (27 cases). Over amorphous materials of all sorts, they were 1% high and 2% for 50 bond lengths, and 1% high and 13% for 53 coordination numbers. Between like materials the Tauc gap did no better than predicting no change. There were too few cases to judge dielectric constant κ. No formation energy or thermal conductivity was compared.", "properties": {"density": {"bar": "met", "least_change_taken_as_resolved": "10%"}, "Young's modulus": {"bar": "missed, with an error in a change of 20%, against a bar of 13% and 44% for predicting no change", "least_change_taken_as_resolved": "22%"}, "refractive index": {"bar": "missed, with an error in a change of 11%, against a bar of 3.5% and 22% for predicting no change", "least_change_taken_as_resolved": "13%"}, "mean bond length": {"bar": "missed, with an error in a change of 2.7% among films, against a bar of 2% and 22% for predicting no change", "least_change_taken_as_resolved": "4%"}, "mean coordination number": {"bar": "missed, with an error in a change of 13% (15% among films), against a bar of 10% and 69% for predicting no change", "least_change_taken_as_resolved": "17%"}}, "failed": {"Tauc gap, between like materials": "an error in a change of 29%, against a bar of 9% and 24% for predicting no change"}}, "atoms_in_the_cell": {"As": 18, "Sb": 26, "Se": 54}, "density_g_per_cm3": 5.116, "youngs_modulus_gpa": 23.945, "mean_coordination": 2.51, "mean_bond_length_angstrom": 2.572, "formation_energy_ev_per_atom": -0.121, "refractive_index": 3.343, "tauc_gap_ev": 1.335, "bulk_modulus_gpa": 17.542, "shear_modulus_gpa": 9.408, "hse06_gap_between_levels_at_gamma_ev": 0.438, "failures": ["It gave no response to a field. Its gap in r²SCAN is under 0.25 eV, which is too narrow for a finite field."], "structure_from_the_learned_potential": {"cubic_cell_side_angstrom": 14.178, "positions_angstrom": {"As": [[6.288, 2.764, 0.654], [5.243, 7.838, 10.953], [5.189, 4.454, 9.644], [9.509, 13.529, 10.565], [3.036, 11.029, 0.462], [3.555, 5.974, 10.708], [7.433, 0.246, 11.545], [0.7, 11.251, 1.693], [5.015, 4.331, 13.409], [9.999, 10.332, 0.419], [12.134, 9.214, 1.382], [8.819, 12.717, 7.128], [8.193, 7.569, 4.792], [5.333, 2.806, 11.508], [2.14, 6.967, 8.892], [4.74, 1.066, 8.367], [4.484, 1.946, 2.252], [2.679, 3.529, 13.906]], "Sb": [[3.069, 4.201, 5.07], [9.702, 3.1, 6.131], [4.327, 10.568, 2.755], [7.814, 0.786, 3.078], [9.194, 9.223, 11.372], [12.346, 6.887, 9.056], [11.761, 6.512, 5.339], [0.06, 0.884, 5.483], [0.134, 13.691, 0.64], [6.756, 11.433, 13.803], [5.584, 6.099, 2.224], [12.113, 6.776, 13.383], [1.395, 10.256, 5.198], [13.782, 3.94, 11.593], [2.513, 8.682, 13.446], [8.87, 5.039, 9.093], [11.001, 2.66, 0.144], [11.504, 13.731, 3.008], [7.543, 8.991, 8.19], [5.573, 12.965, 5.623], [13.923, 4.247, 2.92], [1.584, 0.372, 11.137], [12.573, 13.789, 9.171], [4.533, 8.062, 5.72], [11.835, 10.736, 6.167], [0.59, 10.152, 9.51]], "Se": [[7.157, 0.899, 5.611], [9.043, 12.703, 3.103], [11.763, 0.628, 5.92], [13.593, 6.774, 3.505], [13.268, 8.717, 6.897], [9.982, 4.911, 4.266], [2.685, 9.798, 11.076], [2.59, 12.223, 3.888], [7.559, 4.445, 1.73], [0.409, 5.34, 8.962], [3.517, 3.134, 8.384], [12.961, 8.753, 10.747], [3.313, 10.096, 6.956], [2.222, 3.059, 11.545], [2.961, 8.444, 2.963], [9.514, 7.282, 7.815], [11.07, 5.175, 0.946], [4.368, 12.368, 13.208], [11.204, 5.541, 11.291], [8.013, 13.747, 13.785], [7.249, 8.071, 2.614], [13.548, 2.497, 13.846], [5.45, 13.923, 2.5], [3.806, 13.785, 10.102], [14.169, 3.618, 5.452], [7.766, 2.642, 11.583], [5.656, 7.239, 7.935], [9.012, 8.26, 13.772], [10.949, 2.114, 2.701], [5.054, 8.125, 13.403], [6.589, 12.228, 8.001], [11.158, 3.968, 8.097], [3.246, 1.268, 0.316], [12.723, 10.751, 3.122], [11.756, 13.35, 0.407], [13.881, 12.216, 10.894], [0.328, 1.383, 9.08], [7.225, 6.536, 11.153], [7.376, 9.711, 5.69], [10.371, 8.488, 4.265], [0.421, 5.959, 13.01], [11.352, 0.749, 11.214], [9.173, 0.493, 8.474], [3.548, 0.149, 6.491], [5.53, 5.2, 4.668], [14.141, 12.132, 6.516], [2.339, 4.841, 2.662], [2.384, 6.542, 6.362], [7.079, 10.792, 11.313], [7.447, 3.977, 7.242], [10.265, 11.1, 8.355], [13.759, 10.108, 14.007], [10.763, 11.04, 12.469], [0.467, 0.966, 2.82]]}}, "structure_relaxed_by_dft": {"cubic_cell_side_angstrom": 14.177, "positions_angstrom": {"As": [[6.256, 2.631, 0.631], [5.258, 7.926, 10.963], [5.203, 4.494, 9.633], [9.549, 13.608, 10.566], [3.097, 11.101, 0.45], [3.578, 6.021, 10.711], [7.474, 0.311, 11.548], [0.775, 11.308, 1.734], [5.026, 4.318, 13.48], [10.044, 10.101, 0.493], [12.392, 9.133, 1.474], [8.849, 12.727, 7.153], [8.173, 7.624, 4.762], [5.369, 2.841, 11.52], [2.17, 7.021, 8.857], [4.769, 1.105, 8.362], [4.46, 1.831, 2.237], [2.68, 3.515, 13.944]], "Sb": [[2.927, 4.261, 5.142], [9.535, 3.137, 5.901], [4.27, 10.646, 2.816], [7.825, 0.596, 3.033], [9.108, 8.971, 11.4], [12.389, 6.948, 9.031], [11.651, 6.579, 5.233], [14.063, 0.984, 5.582], [0.147, 13.703, 0.554], [6.882, 11.437, 13.77], [5.593, 5.903, 2.251], [12.119, 6.711, 13.406], [1.406, 10.306, 5.255], [13.767, 3.926, 11.563], [2.571, 8.721, 13.482], [8.964, 5.033, 8.948], [10.988, 2.558, 0.055], [11.574, 13.781, 3.003], [7.572, 9.04, 8.141], [5.51, 12.849, 5.694], [13.847, 4.247, 2.814], [1.676, 0.423, 11.21], [12.68, 13.754, 9.287], [4.615, 8.129, 5.692], [11.921, 10.892, 6.315], [0.625, 10.11, 9.549]], "Se": [[7.233, 0.688, 5.594], [9.123, 12.564, 2.992], [11.615, 0.457, 5.808], [13.514, 6.819, 3.366], [13.251, 8.71, 6.868], [9.769, 5.08, 4.152], [2.727, 9.884, 11.144], [2.456, 12.327, 3.827], [7.562, 4.241, 1.822], [0.442, 5.37, 8.932], [3.544, 3.181, 8.391], [12.954, 8.765, 10.785], [3.46, 10.218, 6.876], [2.219, 3.123, 11.566], [2.785, 8.593, 3.109], [9.532, 7.303, 7.651], [11.043, 5.064, 0.896], [4.514, 12.378, 13.21], [11.186, 5.561, 11.277], [8.116, 13.755, 13.765], [7.005, 8.054, 2.653], [13.551, 2.426, 13.799], [5.433, 13.784, 2.502], [3.873, 13.828, 10.135], [13.873, 3.699, 5.374], [7.796, 2.703, 11.584], [5.652, 7.321, 7.959], [8.938, 8.125, 13.856], [10.843, 2.108, 2.638], [5.096, 8.126, 13.418], [6.614, 12.227, 8.072], [11.109, 3.903, 7.833], [3.189, 1.213, 0.294], [12.88, 10.764, 3.174], [11.825, 13.326, 0.386], [14.0, 12.214, 10.968], [0.416, 1.385, 9.141], [7.292, 6.659, 11.115], [7.349, 9.8, 5.661], [10.31, 8.606, 4.187], [0.411, 5.933, 13.027], [11.397, 0.825, 11.232], [9.195, 0.535, 8.467], [3.545, 0.18, 6.505], [5.435, 4.991, 4.694], [0.067, 12.186, 6.78], [2.27, 4.847, 2.725], [2.376, 6.69, 6.344], [7.153, 10.736, 11.286], [7.413, 3.974, 7.205], [10.347, 11.142, 8.45], [13.86, 10.05, 14.038], [10.58, 10.956, 12.592], [0.213, 0.871, 2.848]]}}, "run_times": ["melt and quench on a learned NEP in LAMMPS, and an anneal on PET-MAD-S 1.6, 6 runs (98 to 102 atoms): 990 to 1,109 s each on 4 vCPUs (AMD EPYC).", "r²SCAN+rVV10 relaxation in VASP, 6 runs (98 to 102 atoms): 647 to 1,372 s each on 16 vCPUs (AMD EPYC, Intel Xeon).", "r²SCAN response to a field in VASP, with no result: 76 s on 16 vCPUs (AMD EPYC).", "r²SCAN+rVV10 elastic constants in VASP, 6 runs (98 to 102 atoms): 628 to 1,619 s each on 16 vCPUs (AMD EPYC, Intel Xeon).", "HSE06 levels in VASP, 4 runs (98 to 102 atoms): 156 to 235 s each on 16 vCPUs (AMD EPYC).", "r²SCAN optical spectrum in VASP, 4 runs (98 to 102 atoms): 544 to 729 s each on 16 vCPUs (AMD EPYC).", "r²SCAN response to a field in VASP, 3 runs (98 to 102 atoms): 1,453 to 2,838 s each on 16 vCPUs (AMD EPYC).", "r²SCAN+rVV10 force constants in VASP, 3 runs (98 to 102 atoms): 597 to 825 s each on 16 vCPUs (AMD EPYC)."]}